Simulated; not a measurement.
{"material": "amorphous SiO₂/largely crystalline HfO₂ with an oxide layer of 50% Al and 50% Tm", "family": "dipole layers between amorphous silica and largely crystalline hafnia", "design": {"dopant": "Tm", "codopant": "Al", "share": 50}, "added_cations_1e14_per_cm2": {"Al": 3.63, "Tm": 3.63}, "method": "Learned potentials made this structure. NEP89 quenched the two films, and PET-MAD relaxed them, and then, with every mass set to 25 u, melted the middle of the stack at 5000 K, held it at 3200 K for 4.5 ps, cooled it to 1400 K in 9 ps and then to 100 K, and relaxed it. r²SCAN in our DFT code at 500 eV (PAW, Γ point, dipole correction) then relaxed it for up to 12 steps, towards 0.12 eV/Å. Atoms tagged 0 stayed where the potentials put them, and those tagged 2 moved as one body. The undoped stacks' and crystalline oxides' values were calculated beforehand in our DFT code, with the same PAW files. A threshold shift is the vacuum step of a blank, which is the same stack with a layer of HfO₂, less this stack's. The learned potential is poor for open 4f shells, so it melted Lu in place of Tm, and only the DFT relaxation tells the two apart. There Tm is trivalent, with its 4f electrons held in the core, so their levels are left out of the gap.", "check_against_measurements": "This method missed its check: for six elements, differences between mean shifts were 0.32 V off, where 0.25 was allowed and predicting no change gives 0.44. That supports a large change's direction, and not its size. The other quantities are unchecked. Measured with Al alone, in other stacks: +40 mV for each 10¹⁴/cm² (Suarez-Segovia et al., IEEE Electron Device Letters), and +0.12 V for 0.56 nm of its oxide (Zheng et al., IEEE Transactions on Electron Devices, 2022). No measured shift was compared for Tm.", "limits": "There is no silicon channel, gate metal or fixed charge, and the layer was put at the interface by hand. The potentials have no explicit long-range electrostatics. PET-MAD's energies favour large dipoles more than r²SCAN's do, so it probably exaggerates differences between layers. The slab's free faces can set its gap. The melt's height is fixed by an assumed volume for each oxide, which the added thickness mostly repeats.", "note": "This is one small glass. Its step scatters from glass to glass by 0.6 to 1.2 V, depending on the layer, so only the mean of many is a prediction. A state's shares are as our DFT code divides it among the atoms, and another division would give other shares.", "caution": "Some of these results are doubtful; see the notes after them.", "zero_of_the_shifts": "The blank only adds HfO₂ to HfO₂, which should shift nothing, yet its vacuum step lies 0.26 ± 0.05 V from that of the stack with no layer, for an unknown cause. So the zero of these shifts is unsure by about that much, and those from the blank were mostly more negative than the measured ones. This layer's mean shift is negative from the blank and positive from the stack with no layer, so the calculation doesn't show which way it moves a threshold.", "threshold_shift_of_all_cells_V": {"mean": -0.088, "standard_error": 0.086, "cells": 127, "mean_from_the_stack_with_no_layer": 0.173}, "r2SCAN": {"vacuum_step_hafnia_less_silica_eV": -2.129, "slab_gap_eV": 3.151, "highest_filled_state_shares": {"O": 0.93, "Si": 0.01, "Hf": 0.0, "Tm": 0.05, "Al": 0.0}, "lowest_empty_state_shares": {"O": 0.41, "Si": 0.0, "Hf": 0.58, "Tm": 0.0, "Al": 0.01}, "threshold_shift_V": 0.764, "largest_force_left_eV_per_angstrom": 0.113, "dopants": {"Al": {"effective_coordination_number": 4.13, "oxygen_bond_angstrom": 1.785, "share_of_its_oxygens_on_Si": 0.35, "share_of_its_oxygens_on_Hf": 0.59}, "Tm": {"effective_coordination_number": 4.73, "oxygen_bond_angstrom": 2.169, "share_of_its_oxygens_on_Si": 0.41, "share_of_its_oxygens_on_Hf": 0.59}}, "Si_O_Si_bridges": 42, "oxygens_on_one_Si": 12, "O_O_bonds": 0}, "structure_from_the_learned_potentials": {"cell_angstrom": [10.5, 10.5, 29.0], "elements": "O O O O O Si Si O Si Si Si Si O O O O O O Si O O O Si O Si Si O Si Si O O O O O O Si O O O O Si O O O O Si Si Si O O O Si Si Si O O O O O O O Si O O O Si O O Si Si O O Hf O O O Hf Hf O O O O Hf O O Hf O O Hf O Hf O O O Hf O O O O O Hf Hf O O O O O O O Hf O O O O O O O Hf Hf Hf Hf O O O O O Hf O O Hf Hf O O Hf Hf O O Hf Hf O Hf Hf O O O O Tm Tm O O O O Al O O Tm O O O Al O Tm Al Al", "tags": "00011101110100101100001110110011101000110001010010101100001001111000111112211211212111211122221112222112222221121112112221112222221211211211122111111111111111111111", "positions_angstrom": [[0.65, 7.372, 8.78], [7.923, 1.244, 9.009], [8.606, 9.774, 5.996], [1.045, 0.796, 13.853], [2.764, 1.707, 10.933], [7.233, 7.157, 10.139], [7.054, 9.508, 6.439], [5.754, 7.719, 10.603], [8.494, 2.771, 9.329], [4.565, 7.037, 11.599], [3.577, 5.791, 7.371], [1.612, 7.608, 16.327], [9.646, 9.429, 8.304], [1.666, 3.479, 5.444], [7.337, 5.969, 11.205], [0.365, 2.667, 7.542], [0.288, 2.984, 12.457], [8.626, 8.026, 10.223], [6.63, 6.561, 7.174], [2.725, 1.775, 7.066], [2.504, 6.864, 6.772], [7.392, 6.573, 8.619], [10.426, 1.421, 12.843], [0.562, 8.834, 10.631], [8.177, 4.66, 11.528], [6.426, 0.661, 8.746], [5.384, 0.828, 10.004], [0.298, 3.785, 11.044], [10.016, 9.482, 6.736], [9.395, 3.806, 5.671], [10.045, 2.899, 9.864], [7.922, 4.388, 13.092], [8.991, 1.32, 13.541], [0.58, 0.2, 6.552], [4.844, 2.113, 12.262], [1.262, 1.297, 7.555], [8.175, 3.65, 7.984], [7.003, 2.709, 5.745], [7.68, 3.429, 10.588], [4.28, 5.486, 11.152], [0.353, 3.848, 6.395], [1.536, 0.612, 8.984], [5.041, 6.431, 7.463], [4.236, 3.34, 9.83], [3.737, 4.37, 6.625], [1.8, 8.473, 11.641], [5.783, 1.675, 6.054], [3.136, 2.977, 6.06], [0.202, 0.779, 11.349], [4.432, 2.27, 5.327], [1.803, 6.415, 15.238], [7.929, 3.869, 6.398], [3.3, 4.645, 10.163], [1.64, 0.558, 10.624], [6.676, 9.743, 8.012], [6.801, 7.912, 6.269], [5.627, 1.62, 7.689], [6.175, 0.134, 5.612], [3.106, 7.653, 11.186], [0.434, 5.36, 7.012], [0.163, 8.031, 6.319], [10.046, 8.371, 9.48], [9.717, 5.855, 14.35], [4.9, 7.205, 13.178], [2.413, 9.988, 11.624], [0.928, 6.899, 7.225], [2.892, 5.455, 8.802], [7.207, 5.324, 6.287], [4.441, 1.984, 10.738], [8.214, 5.318, 14.407], [1.801, 4.289, 10.737], [8.854, 6.531, 17.938], [10.45, 2.673, 18.167], [1.643, 0.198, 21.66], [10.388, 8.303, 23.67], [6.901, 6.582, 19.916], [6.978, 7.398, 17.916], [3.39, 1.614, 22.144], [7.233, 6.546, 14.711], [10.331, 9.343, 20.074], [6.892, 0.245, 23.615], [8.42, 1.354, 18.058], [10.388, 6.863, 22.147], [10.39, 1.932, 16.278], [7.08, 3.963, 20.118], [8.762, 5.188, 19.542], [5.139, 7.978, 21.856], [3.166, 9.29, 19.314], [1.532, 10.46, 19.502], [8.606, 3.682, 18.164], [5.14, 9.451, 23.245], [8.651, 5.449, 21.661], [3.39, 0.245, 23.616], [8.637, 7.975, 21.859], [3.411, 2.607, 18.392], [10.369, 1.413, 19.866], [2.498, 3.466, 14.108], [6.886, 8.304, 23.673], [5.139, 2.729, 21.853], [6.891, 5.494, 23.616], [5.14, 4.2, 23.244], [1.903, 5.344, 19.372], [0.713, 9.615, 17.794], [10.393, 5.494, 23.62], [3.39, 5.496, 23.618], [3.391, 8.305, 23.671], [8.651, 0.198, 21.661], [1.642, 5.448, 21.661], [10.392, 0.243, 23.618], [10.157, 8.015, 18.548], [0.11, 4.222, 19.59], [8.64, 2.726, 21.858], [3.407, 6.723, 20.012], [3.452, 4.018, 19.842], [1.771, 3.882, 17.754], [1.639, 7.976, 21.86], [8.292, 8.988, 18.396], [3.873, 7.691, 18.084], [3.388, 6.865, 22.145], [6.887, 6.865, 22.147], [1.64, 9.45, 23.246], [4.643, 0.768, 17.808], [3.767, 5.683, 17.858], [1.106, 7.849, 12.921], [5.145, 0.202, 21.66], [10.392, 3.053, 23.668], [8.64, 9.449, 23.246], [6.888, 3.055, 23.669], [1.643, 2.726, 21.856], [1.642, 4.199, 23.245], [8.711, 0.085, 19.557], [3.392, 3.054, 23.67], [5.584, 3.159, 18.382], [5.35, 4.988, 19.569], [6.889, 1.616, 22.145], [10.433, 6.658, 20.023], [7.869, 4.142, 15.539], [8.643, 4.2, 23.245], [4.909, 10.4, 19.562], [6.815, 1.093, 19.96], [5.95, 4.012, 16.388], [10.391, 1.613, 22.144], [5.141, 5.45, 21.659], [1.803, 1.367, 18.008], [6.336, 1.959, 15.815], [6.401, 5.439, 17.77], [1.38, 0.268, 15.942], [3.039, 1.726, 13.328], [1.379, 6.936, 17.836], [5.484, 7.625, 16.478], [3.441, 0.647, 15.189], [5.57, 8.615, 18.855], [0.409, 7.061, 14.245], [3.388, 1.281, 20.039], [4.869, 5.186, 15.233], [2.782, 4.563, 15.694], [9.752, 5.021, 11.242], [2.889, 8.552, 16.521], [0.339, 8.324, 15.602], [4.731, 1.296, 16.125], [4.055, 2.957, 16.461], [8.46, 2.046, 15.387], [7.262, 2.603, 18.905], [5.51, 6.8, 14.789]]}, "structure_after_r2SCAN": {"cell_angstrom": [10.5, 10.5, 29.0], "elements": "O O O O O Si Si O Si Si Si Si O O O O O O Si O O O Si O Si Si O Si Si O O O O O O Si O O O O Si O O O O Si Si Si O O O Si Si Si O O O O O O O Si O O O Si O O Si Si O O Hf O O O Hf Hf O O O O Hf O O Hf O O Hf O Hf O O O Hf O O O O O Hf Hf O O O O O O O Hf O O O O O O O Hf Hf Hf Hf O O O O O Hf O O Hf Hf O O Hf Hf O O Hf Hf O Hf Hf O O O O Tm Tm O O O O Al O O Tm O O O Al O Tm Al Al", "tags": "00011101110100101100001110110011101000110001010010101100001001111000111112211211212111211122221112222112222221121112112221112222221211211211122111111111111111111111", "positions_angstrom": [[0.65, 7.372, 8.78], [7.923, 1.244, 9.009], [8.606, 9.774, 5.996], [1.275, 0.868, 13.79], [2.863, 1.748, 10.895], [7.262, 7.174, 10.122], [7.054, 9.508, 6.439], [5.779, 7.743, 10.537], [8.504, 2.766, 9.318], [4.608, 7.068, 11.532], [3.577, 5.791, 7.371], [1.874, 7.697, 16.182], [9.646, 9.429, 8.304], [1.666, 3.479, 5.444], [7.354, 5.992, 11.2], [0.365, 2.667, 7.542], [0.28, 3.027, 12.46], [8.654, 8.032, 10.227], [6.63, 6.561, 7.174], [2.725, 1.775, 7.066], [2.504, 6.864, 6.772], [7.392, 6.573, 8.619], [10.567, 1.444, 12.854], [0.597, 8.869, 10.611], [8.212, 4.684, 11.473], [6.426, 0.661, 8.746], [5.39, 0.817, 9.99], [0.313, 3.791, 11.021], [10.016, 9.482, 6.736], [9.395, 3.806, 5.671], [10.053, 2.882, 9.864], [8.039, 4.406, 13.049], [9.198, 1.229, 13.649], [0.58, 0.2, 6.552], [4.998, 2.239, 12.148], [1.262, 1.297, 7.555], [8.175, 3.65, 7.984], [7.003, 2.709, 5.745], [7.688, 3.444, 10.566], [4.294, 5.503, 11.151], [0.353, 3.848, 6.395], [1.536, 0.612, 8.984], [5.041, 6.431, 7.463], [4.285, 3.391, 9.747], [3.737, 4.37, 6.625], [1.87, 8.528, 11.571], [5.783, 1.675, 6.054], [3.136, 2.977, 6.06], [0.308, 0.816, 11.358], [4.432, 2.27, 5.327], [2.031, 6.506, 15.097], [7.929, 3.869, 6.398], [3.322, 4.659, 10.15], [1.723, 0.607, 10.598], [6.676, 9.743, 8.012], [6.801, 7.912, 6.269], [5.627, 1.62, 7.689], [6.175, 0.134, 5.612], [3.144, 7.664, 11.114], [0.434, 5.36, 7.012], [0.163, 8.031, 6.319], [10.066, 8.386, 9.479], [9.935, 5.867, 14.229], [5.004, 7.3, 13.092], [2.527, 10.016, 11.529], [0.928, 6.899, 7.225], [2.892, 5.455, 8.802], [7.207, 5.324, 6.287], [4.522, 2.052, 10.654], [8.432, 5.358, 14.31], [1.835, 4.264, 10.732], [9.191, 6.638, 17.775], [10.928, 2.869, 18.028], [2.03, 0.346, 21.484], [10.775, 8.451, 23.494], [7.281, 6.72, 19.743], [7.317, 7.526, 17.741], [3.778, 1.763, 21.968], [7.462, 6.611, 14.585], [10.689, 9.485, 19.916], [7.279, 0.393, 23.439], [8.604, 1.393, 17.766], [10.776, 7.011, 21.971], [10.782, 2.12, 16.183], [7.446, 4.093, 19.95], [9.14, 5.314, 19.38], [5.526, 8.126, 21.681], [3.513, 9.435, 19.104], [1.885, 10.587, 19.348], [9.018, 3.736, 18.068], [5.527, 9.599, 23.069], [9.038, 5.597, 21.485], [3.777, 0.393, 23.441], [9.024, 8.123, 21.683], [3.799, 2.738, 18.265], [10.711, 1.568, 19.667], [2.673, 3.524, 14.0], [7.273, 8.452, 23.497], [5.526, 2.877, 21.677], [7.278, 5.642, 23.44], [5.527, 4.348, 23.068], [2.308, 5.518, 19.209], [0.989, 9.813, 17.655], [10.78, 5.642, 23.444], [3.777, 5.644, 23.442], [3.778, 8.453, 23.495], [9.038, 0.346, 21.485], [2.029, 5.596, 21.485], [10.779, 0.391, 23.442], [10.481, 8.154, 18.375], [0.508, 4.404, 19.446], [9.027, 2.874, 21.682], [3.816, 6.867, 19.838], [3.84, 4.174, 19.684], [2.15, 4.023, 17.624], [2.026, 8.124, 21.684], [8.622, 9.101, 18.264], [4.199, 7.836, 17.844], [3.775, 7.014, 21.97], [7.274, 7.013, 21.971], [2.027, 9.598, 23.07], [5.027, 0.897, 17.664], [4.028, 5.844, 17.661], [1.216, 7.986, 12.91], [5.532, 0.35, 21.484], [10.779, 3.202, 23.492], [9.027, 9.597, 23.07], [7.275, 3.203, 23.494], [2.03, 2.874, 21.68], [2.029, 4.348, 23.069], [9.076, 0.241, 19.344], [3.779, 3.202, 23.494], [5.936, 3.299, 18.22], [5.74, 5.123, 19.427], [7.276, 1.764, 21.969], [10.768, 6.821, 19.862], [8.156, 4.24, 15.503], [9.03, 4.348, 23.069], [5.272, 10.502, 19.393], [7.209, 1.25, 19.814], [6.223, 4.147, 16.223], [10.778, 1.761, 21.968], [5.528, 5.599, 21.483], [2.194, 1.505, 17.873], [6.591, 2.116, 15.642], [6.694, 5.593, 17.608], [1.711, 0.415, 15.854], [3.246, 1.782, 13.228], [1.732, 7.088, 17.72], [5.754, 7.763, 16.311], [3.745, 0.74, 15.083], [5.911, 8.731, 18.675], [0.565, 7.122, 14.195], [3.778, 1.409, 19.884], [5.119, 5.293, 15.077], [3.052, 4.66, 15.54], [9.78, 5.046, 11.158], [3.123, 8.691, 16.303], [0.474, 8.312, 15.621], [5.038, 1.415, 15.977], [4.348, 3.066, 16.319], [8.748, 2.097, 15.471], [7.61, 2.72, 18.724], [5.74, 6.908, 14.64]]}, "notes_on_the_results": {"known_limit": "Where our DFT code holds a lanthanide's 4f shell in the core, it uses pslibrary's PAW files with an added f projector. That projector was set by agreement with VASP, so a repeat in VASP isn't wholly independent. "}, "run_times": ["melt and quench of 2 cells with the learned potential PET-MAD, 64 runs (164 atoms): 3,037 to 5,929 s each on 4 vCPUs (AMD EPYC, Intel Xeon).", "r²SCAN relaxation in our DFT code, 127 runs (164 atoms): 94 to 840 s each on 16 vCPUs (AMD EPYC, Intel Xeon).", "HSE06 single point in our DFT code, 4 runs (164 atoms): 530 to 1,198 s each on 16 vCPUs (AMD EPYC, Intel Xeon)."]}